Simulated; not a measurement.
{"formula": "TlBe2F5", "space_group": "C2/c", "property": "Seebeck coefficient against doping and temperature", "of": {"carriers": "holes"}, "method": {"name": "Boltzmann equation at a constant relaxation time, on r²SCAN's bands with spin–orbit coupling", "program": "The DFT code and BoltzTraP2 26.3.1", "known_error": "In our only tests with gaps over 1 eV in r²SCAN, on three oxides and TiCoSb, whose gaps reach 2.2 eV, it fell short of all 14 measured coefficients, typically by a third. Our checks add no k-points between the lines that a note describes, so a value can occasionally be off by several times what they show, above all where many bands cross near an edge, as in a supercell."}, "notes": ["Each mass is that of one parabolic band with as many holes and the same conductivity or Seebeck coefficient.", "While one sign of carrier conducts, the coefficient depends on how the relaxation time changes with energy, and not on its length. The second set of values has scattering in proportion to the density of states, which in doped crystals missed measurements by more, nearly always falling short, and sometimes had the wrong sign.", "Doping only moves the Fermi level in the static crystal's bands, which is crude at 10²¹ per cm³. Phonon drag and polarons are left out, and whether the crystal can be so doped or so heated isn't calculated.", "The remaining notes are on the crystal's structure and ground state.", "Without spin–orbit coupling, the gap in r²SCAN of a halide of Tl or Pb is typically about 10% too narrow.", "With spin–orbit coupling a gap in r²SCAN is usually too narrow, so it needn't be nearer the real one than the gap without."], "caution": "Some of these results are doubtful; see the notes after them.", "values": {"net_doping_per_cm3": [1e+18, 1e+19, 1e+20, 1e+21], "seebeck_coefficient_microvolt_per_K": {"300 K": [785, 586, 388, 190], "600 K": [830, 631, 433, 232], "900 K": [847, 649, 450, 249]}, "seebeck_coefficient_with_scattering_by_density_of_states_microvolt_per_K": {"300 K": [786, 588, 390, 201], "600 K": [864, 666, 468, 270], "900 K": [892, 694, 496, 296]}, "seebeck_coefficient_by_axis_microvolt_per_K": {"best conducting": {"300 K": [785, 587, 388, 189], "600 K": [827, 628, 430, 228], "900 K": [844, 645, 447, 245]}, "second": {"300 K": [784, 585, 387, 192], "600 K": [834, 636, 437, 237], "900 K": [852, 654, 455, 254]}, "third": {"300 K": [800, 602, 402, 195], "600 K": [816, 618, 418, 214], "900 K": [825, 627, 428, 224]}}, "conductivity_over_relaxation_time_1e18_per_ohm_m_s": {"300 K": [0.0069, 0.069, 0.69, 6.9], "600 K": [0.0067, 0.067, 0.67, 6.7], "900 K": [0.0065, 0.065, 0.65, 6.4]}, "conductivity_over_relaxation_time_by_axis_1e18_per_ohm_m_s": {"best conducting": {"300 K": [0.012, 0.12, 1.2, 12], "600 K": [0.011, 0.11, 1.1, 11], "900 K": [0.011, 0.11, 1.1, 11]}, "second": {"300 K": [0.0088, 0.088, 0.88, 8.7], "600 K": [0.0087, 0.087, 0.87, 8.7], "900 K": [0.0086, 0.086, 0.86, 8.6]}, "third": {"300 K": [0.0002, 0.002, 0.02, 0.21], "600 K": [0.00019, 0.0019, 0.019, 0.19], "900 K": [0.00017, 0.0017, 0.017, 0.16]}}, "fermi_level_below_the_valence_band_top_eV": {"300 K": [-0.18, -0.12, -0.06, 0.01], "600 K": [-0.4, -0.28, -0.16, -0.03], "900 K": [-0.62, -0.45, -0.27, -0.08]}, "conductivity_mass_in_electron_masses": {"300 K": [4.1, 4.1, 4.1, 4.1], "600 K": [4.2, 4.2, 4.2, 4.2], "900 K": [4.3, 4.3, 4.3, 4.4]}, "seebeck_mass_in_electron_masses": {"300 K": [9.5, 9.5, 9.5, 8.8], "600 K": [6.8, 6.8, 6.7, 6.3], "900 K": [5.2, 5.2, 5.1, 4.8]}, "highest_power_factor_over_relaxation_time_1e10_W_per_m_K2_s": {"300 K": 25, "600 K": 36, "900 K": 40}, "doping_at_that_power_factor_per_cm3": {"300 K": 1e+21, "600 K": 1e+21, "900 K": 1e+21}, "seebeck_coefficient_at_that_power_factor_microvolt_per_K": {"300 K": 190, "600 K": 232, "900 K": 249}, "gap_of_these_bands_eV": 4.93}, "structure": {"cell": {"a": 8.053, "b": 4.634, "c": 12.253, "beta": 91.19}, "sites": [["Tl", "4a", 0, 0, 0], ["Be", "8f", 0.1675, 0.4791, 0.2034], ["F", "4e", 0, 0.5907, 0.25], ["F", "8f", 0.1701, 0.4948, 0.5815], ["F", "8f", 0.1892, 0.1564, 0.2398]], "relaxed_in": "r²SCAN", "starting_structure": "a calculated one from the Materials Project"}, "ground_state": {"method": "r²SCAN", "program": "dft", "energy_above_hull_meV_per_atom": 3, "magnetic_order": "none"}, "notes_on_the_results": {"notes": ["The bands have a gap of 4.93 eV, against a gap of 5.14 eV without spin–orbit coupling.", "The sums count the calculated bands' states within 1.2 eV of the band edges, with BoltzTraP2's limit on the Fermi function's argument (fd._FD_XMAX) set to 60. For the second set, our script finds the mean squared velocity at each energy in bins of 0.005 meV, on up to eight randomly shifted k-meshes.", "BoltzTraP2 interpolated the bands from 651 k-points that symmetry leaves distinct, and misses further points near the edges by about 1 meV. The crystal's lattice planes lie up to 12.3 Å apart, so each k-point near a band edge was put on a line of 12 across the zone, at right angles to those planes. As a check, the sums were repeated with lines of half as many, and with a Fourier series that is smoother from one line to the next, each time with other random shifts. That changes the given tables of Seebeck coefficients and conductivities by 5% or less, with a coefficient's size taken as at least 86 μV/K and at most 500.", "The values without an axis are for grains of all orientations side by side. In so low a symmetry the axes are the conductivity's principal ones, which are found anew at each doping and temperature. It can conduct under 5% as well along the third as it does at best, so the coefficient there is of little use.", "The highest power factor is sought among the dopings of 10¹⁷ to 10²¹ per cm³ that give the coefficient the carriers' own sign, and leave the Fermi level within 0.5 eV of the gap. At 300, 600 and 900 K it is still rising at one of those limits.", "The remaining notes are on the crystal's structure and ground state.", "The crystal's relaxation began in space group P2/c with 32 atoms in the primitive cell, and ended within 0.03 Å of the higher symmetry of space group C2/c."]}, "run_times": {"this_property": ["r²SCAN+SOC single point with band energies, 3 runs (16 atoms, 50 k-points): from 11 s (bands at 5 k-points) to 71 s (bands at 237 k-points) on 16 vCPUs, summing to 1.8 min.", "r²SCAN+SOC single point with band energies, 2 runs (16 atoms, 50 k-points, bands at 199 k-points): 27 to 31 s each on 16 vCPUs (Intel Xeon).", "BoltzTraP2, band interpolation and Boltzmann transport, 3 runs (16 atoms, 4 bands): from 11 s (651 irreducible k-points) to 14 s (345 irreducible k-points) on 4 vCPUs (Intel Xeon), summing to 39 s.", "Together these used 46 vCPU-minutes."]}}